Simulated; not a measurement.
{"formula": "Cu6Sn5", "space_group": "C2/c", "property": "relaxed structure and ground state", "method": {"name": "vdW-DF2", "program": "VASP 6.6.1", "in_general": "The crystal is relaxed with density functional theory in VASP, a plane-wave PAW code, using vdW-DF2, a nonlocal van der Waals functional, with spin. DFT starts from a learned potential's guess (PET-MAD or PET-OMat) where that lies near the starting structure, and from the starting structure too where the guess goes far. A few collinear magnetic orders are tried wherever a moment survives, and the relaxation keeps the starting symmetry unless such an order lowers it. All this is at 0 K, for perfectly ordered crystals, without zero-point energy, spin–orbit coupling or a Hubbard U. VASP gives the energies, forces and stresses, and our own optimiser moves the atoms and the cell, with the stress corrected for the finite cutoff."}, "values": {"volume_Å3_per_atom": 21.02, "density_g_per_cm3": 7.0, "formation_energy_eV_per_atom": 0.086, "band_gap_eV": 0.0, "magnetic_order": "none"}, "structure": {"cell": {"a": 11.596, "b": 7.674, "c": 10.501, "beta": 98.3}, "sites": [["Cu", "4a", 0, 0, 0], ["Cu", "4e", 0, 0.1654, 0.25], ["Cu", "8f", 0.1031, 0.4724, 0.2069], ["Cu", "8f", 0.1928, 0.0078, 0.8908], ["Sn", "4e", 0, 0.8032, 0.25], ["Sn", "8f", 0.1075, 0.3357, 0.4726], ["Sn", "8f", 0.2116, 0.1527, 0.1435]], "relaxed_in": "vdW-DF2", "starting_structure": "a measured one from the Crystallography Open Database", "before_relaxation": {"space_group": "C2/c", "cell": {"a": 11.036, "b": 7.288, "c": 9.841, "beta": 98.81}, "sites": [["Cu", "4a", 0, 0, 0], ["Cu", "4e", 0, 0.1667, 0.25], ["Cu", "8f", 0.1, 0.4862, 0.2], ["Cu", "8f", 0.1959, 0.0069, 0.8917], ["Sn", "4e", 0, 0.8057, 0.25], ["Sn", "8f", 0.1083, 0.3472, 0.4666], ["Sn", "8f", 0.2116, 0.1667, 0.1442]]}}, "measured": ["Measured at an unlisted temperature: a = 11.036 Å, b = 7.288 Å, c = 9.841 Å and β = 98.81° (Larsson et al., Acta Crystallographica B, 1994; COD 2101211). The relaxed volume is 18.2% larger. In the measured cell, the relaxed fractional coordinates put every atom within 0.13 Å of its measured place."], "notes_on_the_results": {"notes": ["Relaxed Cu₆Sn₅: space group C2/c, 22 atoms in the primitive cell, 21.02 Å³ per atom, 7.00 g/cm³", "Neighbours: Cu1 has 4 Cu (2 at 2.66 and 2 at 2.92 Å) and 6 Sn (2 at 2.89, 2 at 2.93 and 2 at 3.03 Å). Cu2 has 6 Cu (2 at 2.71, 2 at 2.83 and 2 at 2.92 Å) and 5 Sn (1 at 2.78, 2 at 2.81 and 2 at 2.84 Å). Cu3 has 3 Cu (1 at 2.68, 1 at 2.71 and 1 at 2.72 Å) and 6 Sn at 2.83 to 3.05 Å. Cu4 has 3 Cu (1 at 2.66, 1 at 2.72 and 1 at 2.83 Å) and 6 Sn at 2.86 to 2.99 Å. Sn1 and Sn2 have 7 Cu at 2.78 to 3.05 Å and 4 Sn at 3.50 to 3.65 Å. Sn3 has 7 Cu at 2.83 to 2.93 Å and 3 Sn (1 at 3.54, 1 at 3.56 and 1 at 3.59 Å).", "Formation energy: 0.086 eV per atom, from fcc Cu (space group Fm-3m) and grey Sn (space group Fd-3m).", "Magnetism: no moments. No lower state came from starting with parallel spins.", "Band gap (vdW-DF2): none, so it is a metal. The density of states at the Fermi level, averaged over about 0.1 eV, is 0.40 per eV per atom."]}, "run_times": {"this_calculation": ["The learned potential PET-MAD, first guess at the structure, which DFT may not use (22 atoms): 21 s on 4 vCPUs (Intel Xeon).", "VASP, vdW-DF2 single point, 4 runs (22 atoms): from 3.1 min (16 k-points, spin-polarised, light settings) to 9.0 min (48 k-points, spin-polarised, light settings) on 32 vCPUs, summing to 23 min.", "The learned potential PET-OMat, finite-difference Hessian to precondition DFT's relaxation, 2 runs (22 atoms): 10 to 12 s each on 4 vCPUs (AMD EPYC).", "VASP, vdW-DF2 relaxation, 2 runs (22 atoms): 17 min (48 k-points, 5 steps) and 28 min (108 k-points, 4 steps) on 32 vCPUs.", "VASP, vdW-DF2 single point with band energies (22 atoms, 100 k-points, bands at 78 k-points): 21 min on 32 vCPUs (Intel Xeon).", "Together these used 48 vCPU-hours."]}}